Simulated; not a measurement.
{"formula": "Cu2MnSnTeSe3", "space_group": "Cm", "property": "Bader charges", "method": {"name": "r²SCAN+rVV10, with Bader's analysis of the density", "program": "our DFT code", "known_error": "In our tests on over 100 crystals, our DFT code's and VASP's mean charges of an element differed by 0.01 e in the median, and by about 0.3 e at most, in perchlorates, where our DFT code's match a calculation with all the electrons."}, "notes": ["A Bader charge is not an oxidation state: in a salt it's usually smaller, and in an alloy it also counts how the atoms share the space.", "Our own script averages the atoms' charges, and gives any maximum of the density on a bond between two like atoms of a non-metal or metalloid to those atoms.", "The values leave out spin–orbit coupling.", "The remaining notes are on the crystal's structure and ground state.", "r²SCAN+rVV10 can choose the wrong magnetic order, or give one to a crystal that really has none."], "caution": "The crystal's structure or ground state is in some doubt; see the notes after the results.", "values": {"mean_charges_e": {"Cu": 0.37, "Mn": 1.06, "Sn": 1.09, "Te": -0.51, "Se": -0.79}, "mean_basin_volumes_Å3": {"Cu": 15.6, "Mn": 15.8, "Sn": 22.8, "Te": 36.8, "Se": 30.1}}, "structure": {"cell": {"a": 8.263, "b": 8.247, "c": 7.08, "beta": 125.23}, "sites": [["Cu", "4b", 0, 0.2373, 0], ["Mn", "2a", 0.5012, 0, 0.5307], ["Sn", "2a", 0.0159, 0, 0.5142], ["Te", "2a", 0.6082, 0, 0.2331], ["Se", "2a", 0.1284, 0, 0.241], ["Se", "4b", 0.1432, 0.2508, 0.7851]], "relaxed_in": "r²SCAN+rVV10", "starting_structure": "a calculated one from the Open Quantum Materials Database"}, "ground_state": {"method": "r²SCAN+rVV10", "program": "our DFT code", "energy_above_hull_meV_per_atom": 41, "magnetic_order": "antiferromagnetic"}, "notes_on_the_results": {"notes": ["The remaining notes are on the crystal's structure and ground state.", "The ground state's band edges weren't searched for again with spin–orbit coupling, so its gap with that may be too wide.", "Calculated moments can open a gap as narrow as this crystal's in one that is really a metal, as r²SCAN's do in TaSe₂, though a real gap may also be wider."]}, "run_times": {"this_property": ["Our DFT code, r²SCAN+rVV10 single point with Bader charges (16 atoms, 210 k-points, spin-polarised): 4.2 min on 16 vCPUs (AMD EPYC)."]}}